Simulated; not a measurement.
{"formula": "BeS", "space_group": "F-43m", "property": "point defect", "of": {"defect": "Mg on Be's site"}, "method": {"name": "r²SCAN supercell at one k-point, searched from several starting structures in PBEsol, corrected for its size, and set against HSE06's band edges", "program": "VASP 6.6.1, with our DFT code for the band edges and the permittivity, and pydefect 0.10.1 for the correction", "known_error": "This sort of defect wasn't checked systematically, but donors' levels deeper than 0.1 eV were 0.4 eV from measured ones on average, and anion vacancies' 0.6 eV; formation energies were 0.5 eV off for Schottky and Frenkel pairs, nearly all in halides, and a like calculation of neutral oxygen vacancies was 0.8 eV off."}, "notes": ["An electron that might trap itself beside it wasn't sought. Only the nearest neighbours are listed, so longer bonds may be left out. HSE06 often makes so wide a gap too narrow, by a few tenths of an eV or, in the widest, by over 2 eV, so levels may lie further from one edge or both than is given, and one just inside the true gap may be missed. The edges' error also passes into the formation energies of charged states, and of those with a shallow or localised carrier.", "The remaining notes are on the crystal's structure and ground state.", "The gap in r²SCAN is typically 20 to 30% too narrow, by our tests."], "caution": "Some of these results are doubtful; see the notes after them.", "structure": {"cell": {"a": 4.869}, "sites": [["Be", "4a", 0, 0, 0], ["S", "4c", 0.25, 0.25, 0.25]], "relaxed_in": "r²SCAN", "starting_structure": "a measured one from the Crystallography Open Database"}, "values": {"host_band_gap_eV": 4.09, "stable_charges": [0], "transition_levels": [], "formation_energy_with_fermi_level_at_valence_band_top_eV": {"0": 0.98}, "formation_energy_with_fermi_level_in_mid_gap_eV": 0.98, "growth_for_these_energies": {"favours_the_defect": "most", "chemical_potentials_from_elements_at_0_K_eV": {"Mg": -0.91, "Be": 0.0}, "in_equilibrium_with": ["solid MgS from the Materials Project"]}}, "ground_state": {"method": "r²SCAN", "program": "our DFT code", "energy_above_hull_meV_per_atom": 0, "magnetic_order": "none"}, "notes_on_the_results": {"notes": ["Charges from +2 to −2 were calculated, in a supercell of 54 atoms whose images lie 10.3 Å apart. There, at one mean-value k-point, away from Γ, VASP relaxed 14 defect structures with PBEsol, and then, with r²SCAN, the best at each charge that the defect held. A relaxation stops, often at its first step in the second functional, once it is predicted to gain under 4 meV more in the first or 8 meV in the second, and that gain is counted. One that runs out of steps may have up to 50 meV left. The size correction (after Kumagai and Oba) uses a static permittivity of 7.1.", "Aligned by the mean electrostatic potential, HSE06's valence-band top lies 0.45 eV below r²SCAN's, and its conduction-band bottom 0.04 eV above r²SCAN's, whose gap is 3.60 eV with the supercell's settings. Unless it is said below, a deep level stays put while those edges move, so its depth changes by that edge's shift.", "The defect is neutral at every Fermi level, with no level in the gap.", "At a charge of 0, it has 4 S at 2.30 Å, where Be had 4 S at 2.11 Å.", "With the Fermi level at the valence-band top, the formation energy is 2.33 eV at a charge of +2. By these runs that charge is never stable, and in a larger cell the defect may not keep it."]}, "run_times": {"this_property": ["Our DFT code, r²SCAN single point (2 atoms, 7×7×7 k-mesh): 1 s on 4 vCPUs (Intel Xeon).", "Our DFT code, HSE06 single point with band energies (2 atoms, 6×6×6 k-mesh, bands at 2 k-points): 3 s on 16 vCPUs (AMD EPYC).", "Our DFT code, r²SCAN single point with band energies (2 atoms, 9×9×9 k-mesh, bands at 4 k-points): 2 s on 4 vCPUs (AMD EPYC).", "Our DFT code, r²SCAN DFPT Γ-point phonons, permittivity and Born charges with their ground state (2 atoms, 7×7×7 k-mesh, 8×8×8 k-mesh for the field's response in a reduced basis): 19 s on 4 vCPUs (AMD EPYC).", "pydefect, finite-size charge corrections, 16 runs: 2 to 3 s each on 4 vCPUs, summing to 40 s.", "Its runs, timed or not, include those on the perfect crystal, and any on an element, but not those behind its hull of competing phases."]}}